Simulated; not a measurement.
{"formula": "Pt2RhGa", "space_group": "Fmmm", "property": "relaxed structure and formation energy", "method": {"name": "r²SCAN", "program": "our DFT code", "known_error": "On alloys and other crystals with few anions or none in our tests, it missed measured formation enthalpies by 0.05 eV per atom and volumes by 1.5% on average. Its competing phases and elements may have used any of our builds. Put on one zero, their energies agreed within 0.13 meV per atom in nine of ten, but about one magnetic run in fifty ended in another state."}, "notes": ["A learned potential took the relaxation's first steps, and DFT finished it. No distortion of lower symmetry was looked for, except any that an order of spins or orbitals brings, so the crystal may be unstable against one.", "The values with spin–orbit coupling rest on a further run, with no atom moved. All the others leave it out. In our tests on six compounds, our DFT code and VASP differed by 0.01 eV per atom on average in the coupling's effect on the formation energy.", "The hull is built from a list of measured and predicted phases of these elements, in the same method. Most of those were relaxed by a learned potential and then loosely by DFT, which in a few left the potential's cell as it was.", "In our tests the cohesive energies of 22 transition metals missed by 0.4 eV per atom on average, and a compound carries its elements' errors in proportion.", "The states at the Fermi level are averaged over about 0.1 eV.", "A label such as Pt1 counts that element's sites, in the structure's order.", "The formation energy is relative to fcc Pt, fcc Rh and α-Ga.", "Our list of phases has no other structure of this formula, so none was compared."], "values": {"formation_energy_eV_per_atom": -0.442, "energy_above_hull_meV_per_atom": 4, "cohesive_energy_eV_per_atom": 5.35, "band_gap_eV": 0.0, "states_at_fermi_level_per_eV_per_atom": 0.63, "unenhanced_sommerfeld_coefficient_mJ_per_K2_per_mol_of_atoms": 1.49, "density_g_per_cm3": 16.0, "volume_Å3_per_atom": 14.6, "magnetic_order": "none", "formation_energy_with_spin_orbit_eV_per_atom": -0.424, "band_gap_with_spin_orbit_eV": 0.0, "states_at_fermi_level_with_spin_orbit_per_eV_per_atom": 0.66, "dimensions_of_bonding": 3, "is_polar": false, "nearest_neighbours_Å": {"Rh–Ga": 2.49, "Pt–Ga": 2.53}, "neighbours": {"Pt1": "4 Ga at 2.68 Å, 4 Pt at 2.78 Å and 4 Rh at 2.84 Å [distorted cuboctahedron]", "Pt2": "4 Ga (2 at 2.53 and 2 at 3.11 Å), 4 Rh (2 at 2.74 and 2 at 2.76 Å) and 5 Pt (4 at 2.78 and 1 at 3.07 Å)", "Rh": "4 Ga (2 at 2.49 and 2 at 3.05 Å), 8 Pt (2 at 2.74, 2 at 2.76 and 4 at 2.84 Å) and 1 Rh at 2.84 Å", "Ga": "4 Rh (2 at 2.49 and 2 at 3.05 Å) and 8 Pt (2 at 2.53, 4 at 2.68 and 2 at 3.11 Å) [distorted cuboctahedron]"}, "shortest_distances_of_other_pairs_Å": {"Ga–Ga": 3.72}, "lowest_mixture_of_other_formulas": [{"formula": "Pt3Ga", "space_group": "P4/mbm", "share_of_atoms": 0.5, "formation_energy_eV_per_atom": -0.48, "structure_is_from": "the Materials Project"}, {"formula": "RhPtGa", "space_group": "Pnma", "share_of_atoms": 0.375, "formation_energy_eV_per_atom": -0.548, "structure_is_by_analogy": true}, {"formula": "Rh", "share_of_atoms": 0.125}], "energy_above_that_mixture_meV_per_atom": 4}, "structure": {"cell": {"a": 7.436, "b": 7.748, "c": 8.111}, "sites": [["Pt", "8f", 0.25, 0.25, 0.25], ["Pt", "8h", 0, 0.1982, 0], ["Rh", "8g", 0.3088, 0, 0], ["Ga", "8i", 0, 0, 0.2473]], "relaxed_in": "r²SCAN", "before_relaxation": {"source": "a calculated one from the Alexandria database", "space_group": "Fmmm", "cell": {"a": 7.531, "b": 7.758, "c": 8.226}, "sites": [["Pt", "8f", 0.25, 0.25, 0.25], ["Pt", "8h", 0, 0.1963, 0], ["Rh", "8g", 0.3089, 0, 0], ["Ga", "8i", 0, 0, 0.2487]]}}, "notes_on_the_results": {"notes": ["No lower state came from starting with parallel or opposed spins."]}, "run_times": {"relaxation_and_ground_state": ["The learned potential PET-MAD, first guess at the structure, which DFT may not use (8 atoms): 9 s on 4 vCPUs (AMD EPYC).", "Our DFT code, r²SCAN single point, 10 runs (8 atoms): from 9 s (300 k-points, light settings) to 23 s (7×7×7 k-mesh, spin-polarised, light settings) on 4 vCPUs (AMD EPYC), summing to 2.4 min.", "Our DFT code, r²SCAN single point, 4 runs (16 atoms, 150 k-points, spin-polarised, light settings): 12 to 16 s each on 16 vCPUs (AMD EPYC), summing to 55 s.", "Our DFT code, r²SCAN relaxation, 2 runs (8 atoms): 8 s (9×9×9 k-mesh, 4 steps) and 14 s (7×7×7 k-mesh, 8 steps) on 16 vCPUs (AMD EPYC).", "Our DFT code, r²SCAN single point with band energies (8 atoms, 384 k-points, bands at 280 k-points): 11 s on 16 vCPUs (AMD EPYC).", "Our DFT code, r²SCAN single point with density of states (8 atoms, 6×6×6 k-mesh, 12×12×12 k-mesh for the density of states): 10 s on 16 vCPUs (AMD EPYC).", "Our DFT code, r²SCAN+SOC single point with density of states (8 atoms, 6×6×6 k-mesh, 12×12×12 k-mesh for the density of states): 34 s on 16 vCPUs (AMD EPYC).", "Together these used 45 vCPU-minutes."]}}